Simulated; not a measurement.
{"material": "amorphous Ge₂₁S₆₅Te₁₄", "family": "selector and phase-change alloys", "design": {"base": "S", "second": "Te", "second_percent": 14, "third": "Ge", "third_percent": 21, "fourth": null, "fourth_percent": 0}, "nominal_atomic_percent": {"Ge": 21.0, "S": 65.0, "Te": 14.0}, "method": "One cell of this glass, which learned potentials quenched from the melt and DFT then relaxed. One cell's values scatter about the glass's. The melts were cooled under a load, which was chosen to bring six trial glasses near their measured densities. So fast a quench leaves more disorder than a real glass has, and the composition may really crystallise or unmix. VASP then calculated the cells in r²SCAN+rVV10 at one k-point, without spin. A cell counts as relaxed if no force is over 0.15 eV/Å. A learned potential proposes how the ions follow a strain or a field, and directions in which it slides are pinned. That can leave one cell's modulus a fifth too high. The moduli are Voigt's averages, an upper bound. Neighbours are counted within 0.4 Å of the sum of their covalent radii but not across four-membered rings, and their means are over the atoms. The mean bond length averages each kind of bond's median. The formation energy is from the elements' crystals and molecules, whose runs had their own cutoff and k-meshes, with no correction. The electrons' responses are plain r²SCAN's. The spectrum is of independent electrons on a finer mesh, with the empty bands raised by HSE06's shift. Tauc's line is fitted where α is 100,000 to 400,000 per cm. The index is at 1550 nm, from that spectrum alone. The index leaves out the defects' absorption, below the Tauc gap or under 0.25 eV in r²SCAN. A nearly gapless cell's index can be a fifth from the others'.", "check_against_measurements": {"summary": "Against measurements on chalcogenide films and glasses, this method's mean error, and its root-mean-square error in a change, were: density 3% low and 4% (32 cases, and 1 with no value); Young's modulus 14% low and 20% (32 cases); index 7% high and 11% (18 cases); dielectric constant κ 4% high and 24% (8 cases, and 2 with no value); Tauc gap 22% low and 29% (27 cases). Over amorphous materials of all sorts, they were 1% high and 2% for 50 bond lengths, and 1% high and 13% for 53 coordination numbers. Between like materials the Tauc gap did no better than predicting no change. There were too few cases to judge dielectric constant κ. No formation energy or thermal conductivity was compared.", "properties": {"density": {"bar": "met", "least_change_taken_as_resolved": "10%"}, "Young's modulus": {"bar": "missed, with an error in a change of 20%, against a bar of 13% and 44% for predicting no change", "least_change_taken_as_resolved": "22%"}, "refractive index": {"bar": "missed, with an error in a change of 11%, against a bar of 3.5% and 22% for predicting no change", "least_change_taken_as_resolved": "13%"}, "mean bond length": {"bar": "missed, with an error in a change of 2.7% among films, against a bar of 2% and 22% for predicting no change", "least_change_taken_as_resolved": "4%"}, "mean coordination number": {"bar": "missed, with an error in a change of 13% (15% among films), against a bar of 10% and 69% for predicting no change", "least_change_taken_as_resolved": "17%"}}, "failed": {"Tauc gap, between like materials": "an error in a change of 29%, against a bar of 9% and 24% for predicting no change"}}, "atoms_in_the_cell": {"Ge": 21, "S": 65, "Te": 14}, "density_g_per_cm3": 3.057, "youngs_modulus_gpa": 12.392, "mean_coordination": 2.48, "mean_bond_length_angstrom": 2.277, "formation_energy_ev_per_atom": -0.138, "static_dielectric_constant": 7.122, "refractive_index": 2.312, "tauc_gap_ev": 1.738, "bulk_modulus_gpa": 9.796, "shear_modulus_gpa": 4.806, "electronic_dielectric_constant": 5.28, "hse06_gap_between_levels_at_gamma_ev": 1.007, "failures": [], "structure_from_the_learned_potential": {"cubic_cell_side_angstrom": 14.237, "positions_angstrom": {"Ge": [[8.588, 9.609, 5.594], [6.182, 5.818, 11.315], [7.15, 9.9, 2.373], [3.942, 0.427, 5.666], [8.05, 10.917, 8.699], [4.931, 1.066, 8.977], [7.964, 12.463, 12.006], [4.259, 4.356, 8.356], [13.545, 11.744, 9.259], [14.061, 3.307, 12.793], [7.064, 9.214, 11.485], [3.181, 0.23, 14.194], [8.381, 4.093, 13.409], [5.64, 0.742, 11.746], [13.055, 3.73, 6.596], [10.088, 11.098, 2.878], [3.722, 12.623, 2.676], [1.189, 1.425, 5.995], [1.502, 10.116, 10.318], [11.469, 4.277, 11.951], [9.378, 6.79, 11.626]], "S": [[2.097, 9.914, 5.774], [10.192, 9.162, 1.673], [3.507, 7.135, 3.061], [7.214, 8.59, 4.166], [1.569, 13.107, 2.694], [4.572, 12.868, 0.643], [8.073, 12.879, 9.791], [2.209, 5.755, 3.737], [2.905, 5.612, 7.082], [10.271, 10.646, 8.781], [0.631, 0.277, 12.005], [7.386, 11.237, 6.591], [8.966, 7.826, 6.878], [2.335, 9.591, 12.31], [9.874, 11.877, 13.061], [11.998, 12.969, 10.315], [3.263, 10.424, 7.429], [8.023, 5.884, 10.103], [8.39, 9.168, 0.692], [10.89, 13.631, 13.323], [1.78, 4.234, 12.851], [4.104, 3.832, 1.775], [1.42, 12.261, 9.739], [3.206, 2.461, 8.98], [12.466, 4.383, 13.955], [6.548, 2.03, 10.15], [8.073, 5.173, 5.056], [5.871, 7.679, 12.53], [6.594, 9.369, 9.331], [3.989, 10.448, 3.218], [9.665, 2.964, 11.961], [4.334, 5.775, 10.12], [8.084, 3.094, 1.191], [6.239, 4.205, 12.844], [6.384, 11.009, 12.577], [13.23, 11.759, 7.036], [10.557, 10.442, 4.961], [9.223, 6.097, 13.756], [13.133, 7.963, 2.771], [7.32, 0.08, 13.041], [13.504, 5.887, 6.991], [13.802, 9.852, 2.796], [3.039, 2.438, 5.253], [5.055, 13.924, 3.898], [4.2, 1.829, 13.054], [13.105, 3.374, 10.745], [8.86, 5.599, 3.239], [6.198, 3.969, 7.407], [4.502, 13.617, 10.394], [9.285, 8.983, 11.717], [10.924, 3.506, 7.337], [13.701, 1.263, 4.547], [13.369, 3.294, 4.409], [5.063, 9.787, 1.601], [2.951, 9.069, 8.888], [8.006, 11.92, 2.743], [11.392, 6.242, 10.927], [9.583, 3.871, 2.358], [5.675, 0.29, 7.04], [13.514, 9.714, 10.219], [0.272, 2.482, 7.716], [2.086, 13.684, 6.459], [11.617, 12.694, 2.508], [1.759, 13.173, 13.029], [13.667, 1.19, 13.41]], "Te": [[1.786, 7.113, 12.33], [1.031, 5.895, 8.621], [14.052, 9.567, 6.476], [0.722, 10.03, 0.604], [10.935, 8.448, 8.079], [5.683, 4.409, 4.916], [1.869, 4.73, 1.425], [14.152, 7.393, 0.257], [1.834, 1.215, 1.957], [10.232, 13.77, 6.834], [9.695, 2.088, 5.855], [11.644, 0.652, 8.961], [5.434, 5.819, 2.192], [10.41, 0.17, 1.328]]}}, "structure_relaxed_by_dft": {"cubic_cell_side_angstrom": 14.311, "positions_angstrom": {"Ge": [[8.627, 9.69, 5.576], [6.29, 5.849, 11.328], [7.094, 9.998, 2.355], [3.792, 0.43, 5.73], [8.152, 10.932, 8.733], [4.866, 1.129, 9.023], [7.948, 12.518, 12.012], [4.309, 4.375, 8.329], [13.676, 11.37, 9.514], [14.126, 3.262, 12.883], [7.081, 9.268, 11.507], [3.269, 0.263, 14.26], [8.515, 4.14, 13.398], [5.65, 0.812, 11.785], [12.945, 3.805, 6.708], [10.023, 11.248, 2.866], [3.67, 12.701, 2.671], [1.039, 1.465, 5.996], [1.679, 9.775, 10.293], [11.602, 4.393, 11.987], [9.464, 6.898, 11.713]], "S": [[2.134, 10.016, 5.791], [10.143, 9.319, 1.642], [3.206, 7.331, 3.12], [7.184, 8.715, 4.155], [1.506, 13.207, 2.611], [4.672, 13.005, 0.709], [8.114, 12.92, 9.802], [1.953, 5.99, 3.92], [2.961, 5.679, 7.113], [10.361, 10.616, 8.719], [0.912, 0.334, 11.878], [7.479, 11.32, 6.638], [8.941, 7.849, 6.799], [2.579, 9.33, 12.294], [9.821, 11.967, 13.164], [12.218, 12.536, 10.698], [3.36, 10.39, 7.442], [8.155, 5.983, 10.145], [8.342, 9.272, 0.666], [10.825, 13.735, 13.369], [1.79, 4.124, 13.245], [3.747, 4.02, 1.949], [1.49, 11.951, 9.897], [3.16, 2.551, 9.01], [12.464, 4.235, 14.06], [6.524, 2.096, 10.163], [7.933, 5.217, 4.98], [5.916, 7.698, 12.552], [6.671, 9.383, 9.337], [3.899, 10.507, 3.168], [9.768, 3.116, 11.835], [4.462, 5.812, 10.091], [8.29, 3.042, 1.062], [6.348, 4.245, 12.878], [6.336, 11.072, 12.558], [13.309, 11.567, 7.288], [10.593, 10.507, 4.903], [9.288, 6.162, 13.838], [13.567, 8.367, 2.506], [7.318, 0.067, 13.049], [13.631, 5.92, 7.126], [14.2, 10.243, 2.328], [2.926, 2.465, 5.327], [4.941, 13.97, 3.995], [4.326, 1.909, 13.217], [13.34, 3.659, 10.809], [8.646, 5.654, 3.149], [6.193, 3.909, 7.312], [4.429, 13.788, 10.477], [9.312, 9.094, 11.799], [10.955, 3.905, 7.714], [13.741, 1.424, 4.411], [13.268, 3.421, 4.48], [5.001, 9.853, 1.564], [3.143, 8.898, 8.772], [7.925, 12.028, 2.791], [11.533, 6.435, 11.112], [9.594, 3.997, 2.329], [5.533, 0.247, 7.103], [13.789, 9.238, 10.244], [0.044, 2.428, 7.743], [1.906, 13.78, 6.489], [11.541, 12.865, 2.517], [1.982, 13.279, 12.957], [13.774, 1.055, 13.152]], "Te": [[2.087, 6.747, 12.518], [1.118, 5.834, 8.703], [14.213, 9.498, 6.494], [0.761, 10.179, 14.278], [10.895, 8.36, 8.078], [5.534, 4.528, 4.864], [1.475, 4.8, 1.756], [0.098, 7.488, 0.172], [1.816, 1.205, 1.886], [11.161, 14.222, 7.102], [9.47, 2.039, 7.217], [12.649, 0.212, 9.403], [5.13, 5.991, 2.22], [10.341, 0.228, 1.284]]}}, "run_times": ["melt and quench on a learned NEP in LAMMPS, and an anneal on PET-MAD-S 1.6, 6 runs (100 atoms): 1,156 to 1,304 s each on 4 vCPUs (AMD EPYC).", "r²SCAN+rVV10 relaxation in VASP, 6 runs (100 atoms): 646 to 2,484 s each on 16 vCPUs (AMD EPYC, Intel Xeon).", "r²SCAN response to a field in VASP, 4 runs (100 atoms): 1,973 to 3,849 s each on 16 vCPUs (AMD EPYC).", "r²SCAN+rVV10 force constants in VASP, 4 runs (100 atoms): 475 to 656 s each on 16 vCPUs (AMD EPYC, Intel Xeon).", "r²SCAN+rVV10 elastic constants in VASP, 6 runs (100 atoms): 938 to 2,103 s each on 16 vCPUs (AMD EPYC).", "HSE06 levels in VASP, 4 runs (100 atoms): 181 to 219 s each on 16 vCPUs (AMD EPYC, Intel Xeon).", "r²SCAN optical spectrum in VASP, 4 runs (100 atoms): 483 to 854 s each on 16 vCPUs (AMD EPYC)."]}